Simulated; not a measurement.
{"title": "Rh dissolved in Os", "series": ["Guests in Os, on the host's site", "Rh in elemental metals, on the host's site"], "method": "Plane-wave PAW DFT in our DFT code, in a neutral periodic cell of the ideal crystal, of fixed size, at 0 K, with no zero-point energy or spin–orbit coupling. The learned potential PET-OMat-S 1.0 proposed starting structures, and gives none of the values. r²SCAN relaxed them with quicker settings: a 3×3×2 k-mesh, a smearing of 0.2 eV, coarser grids, larger cores for a host's late metals, and plane waves that fade out around 390 eV. r²SCAN's energies are single points at those structures, on a 6×6×5 mesh (interpolated from a coarser one) with that cutoff at 570 eV and a search for lower electronic and magnetic states, and are extrapolated from a smearing of 0.1 eV to none. PBEsol, RPBE and optB86b-vdW gave single points on the coarse mesh, with spin only where r²SCAN has moments and with those structures stretched to each one's own lattice, and take r²SCAN's correction for the mesh.", "definitions": "A solution energy is that of putting one guest atom in the crystal, and is positive where that costs energy. The guest comes from face-centred cubic Rh. A removed host atom joins the host. A relaxation volume is by how much the defect would swell the crystal at a fixed shape (which the bulk modulus also assumes), from the cell's pressure. The strain energy is roughly what that swelling would take off the solution energy, and hasn't been taken off. A route's highest saddle includes the making of any vacancy, and so is its activation energy in equilibrium, along its easiest direction. Routes and sites that aren't listed aren't compared, and may be lower.", "known_errors": "These solution energies haven't been checked against measurements. In metals, solutes' activation energies by vacancies were on average 6% off the measured ones, and their differences 74%. That misses our mark for the differences. In tests, a final mesh 1.6 times as dense moved 9 solution energies by 0.03 eV on average (0.9% of their size, and 0.06 eV at most). Cells of twice the size moved 15 solution energies by 0.05 eV on average (1.4% of their size, and 0.19 eV at most). VASP in our DFT code's place moved 9 solution energies by 0.01 eV on average (0.3% of their size, and 0.03 eV at most).", "host": {"name": "Os", "structure": "hexagonal close-packed", "space_group": "P6_3/mmc (194)", "r²SCAN lattice constants, Å": [2.738, 2.738, 4.318], "r²SCAN bulk modulus, GPa": 427, "supercell": "96 sites, at least 10.95 Å from their images"}, "sites": {"on the Os site": {"solution energy, eV": {"r²SCAN": 0.14, "PBEsol": 0.1, "RPBE": 0.13, "optB86b-vdW": 0.12}, "agreement": "r²SCAN, PBEsol, RPBE and optB86b-vdW put it from 0.10 to 0.14 eV, a spread of 29% of r²SCAN's value.", "in r²SCAN": {"guest's nearest atoms' distances, Å": {"Os": [2.68, 2.68, 2.68, 2.68, 2.68, 2.68, 2.74, 2.74, 2.74, 2.74, 2.74, 2.74]}, "guest's Bader charge, e": -0.13, "guest's Bader volume, Å³": 13.1, "guest's moment, μB": 0.0, "relaxation volume, Å³": -0.4, "those distances in the perfect crystal, Å": {"Os": [2.68, 2.68, 2.68, 2.68, 2.68, 2.68, 2.74, 2.74, 2.74, 2.74, 2.74, 2.74]}, "guest's distance from the site, Å": 0.0, "largest move of a host atom, Å": 0.01, "strain energy of the fixed cell, eV": 0.0, "atoms around the guest (x y z from it, Å)": "Os 1.37 -0.79 -2.17; Os -1.37 -0.79 -2.17; Os 1.37 -0.79 2.17; Os 0.00 1.58 -2.17; Os 0.00 1.58 2.17; Os -1.37 -0.79 2.17; Os 1.38 -2.37 0.00; Os -1.38 -2.37 0.00; Os 2.74 0.00 0.00; Os -2.74 0.00 0.00; Os 1.37 2.38 0.00; Os -1.37 2.38 0.00"}}}, "compared": {"each route's highest saddle over the guest on its lowest site, eV": {"by vacancies": {"r²SCAN": 6.3, "PBEsol": 6.55, "RPBE": 5.88, "optB86b-vdW": 6.21}}}, "run_times": ["r²SCAN relaxation of the perfect supercell, in our DFT code (96 atoms): 90 s on 16 vCPUs (AMD EPYC).", "r²SCAN single points at the full cutoff, on the fine mesh with a search for lower electronic states, and on the coarse mesh, in our DFT code (96 atoms): 1,762 s on 16 vCPUs (AMD EPYC).", "single points in PBEsol, RPBE, optB86b-vdW, in our DFT code (96 atoms): 238 s on 8 vCPUs (AMD EPYC).", "relaxations of a reference crystal or molecule in each functional, in our DFT code, 4 runs (1 to 2 atoms): 12 to 71 s each on 8 vCPUs (AMD EPYC, Intel Xeon).", "a search for single sites' forms with the learned potential PET-OMat-S 1.0, which only proposes structures (96 atoms): 40 s on 4 vCPUs (Intel Xeon).", "r²SCAN relaxations of one site, in our DFT code (96 atoms): 308 s on 8 vCPUs (AMD EPYC 9755).", "r²SCAN single points at the full cutoff, on the fine mesh with a search for lower electronic states, and on the coarse mesh, in our DFT code (96 atoms): 67 s on one H100.", "single points in PBEsol, RPBE, optB86b-vdW, in our DFT code (96 atoms): 15 s on one H100."]}